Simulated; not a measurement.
{"material": "MoS₂ on Mo₀.₇₅W₀.₂₅Se₂", "family": "stacked monolayers of transition-metal dichalcogenides", "design": {"first": "Mo0.75W0.25Se2", "second": "MoS2"}, "what": "The band offsets of one monolayer on another. The barrier for an electron is the second sheet's conduction edge less the first's, and for a hole the first's valence edge less the second's. Where a sheet's two faces are of different elements, the one named last faces the other sheet. A polar sheet's free structure may be given either way up. No sheet's stability was tested. Structures are Cartesian, in Å.", "method": "Each free sheet is relaxed in r²SCAN+rVV10 within its structure type, after a rough relaxation in PBEsol. Its band edges against the vacuum are HSE06's, with r²SCAN's shift by spin–orbit coupling. A slightly strained common cell, relaxed in r²SCAN+rVV10, adds the dipole that joining makes. It stands for a twisted or incommensurate stack, on which the spacing and binding depend. The sheets' mixing of states and screening of each other are left out, as are excitons, and an alloy is one ordered cell. All is in VASP, without spin polarisation.", "check_against_measurements": {"summary": "Five measured barriers for electrons, all between dichalcogenides of Mo, W or Pt, were missed by 0.07 eV on average, and the difference between two that share a sheet by 0.13 eV, against 0.29 for predicting no change. Three are differences of excitons' energies that neglect their binding, so are probably too small (Baranowski 2017, Catanzaro 2023, Zhao 2024), one is converted from a valence offset (Li 2021, with Goryca 2019's gaps), and the only one from tunnelling spectra was missed by 0.26 eV (Zhang 2025). No polar sheet, no sheet of Zr, Hf or Pd, and no gap or binding energy was checked.", "properties": {"barrier for electrons": {"bar": "missed, with only five measured junctions and four independent changes, where it asks for six of each (their error in a change was 0.13 eV, against 0.29 for predicting none)", "least_change_taken_as_resolved": "0.3 eV"}}, "failed": {"barrier for holes": "an error in a change of 1.12 eV, against a bar of 0.35 and 1.07 for predicting no change, mostly through three doubtful measurements among nine"}}, "first": {"name": "Mo0.75W0.25Se2", "formula": "Mo3WSe8", "structure_type": "trigonal prisms, with the metals ordered in a 2×2 cell", "edges_against_the_facing_vacuum_eV": {"r2SCAN": {"valence": -5.492, "conduction": -3.923}, "HSE06": {"valence": -5.688, "conduction": -3.773}, "HSE06_with_spin_orbit_shift": {"valence": -5.556, "conduction": -3.78}}, "edges_in_this_cell's_zone": ["K", "K"], "gap_eV": 1.776, "least_direct_gap_eV": 1.776, "vacuum_rise_from_far_to_facing_side_eV": -0.0, "before_relaxing": {"symbols": ["Se", "Mo", "Se", "Se", "Mo", "Se", "Se", "Mo", "Se", "Se", "W", "Se"], "cell": [[6.7072, 0.0, 0.0], [-3.3536, 5.808606, 0.0], [0.0, 0.0, 17.349461]], "positions": [[-0.0, 1.936202, 7.0], [0.0, 0.0, 8.674731], [-0.0, 1.936202, 10.349461], [-1.6768, 4.840505, 7.0], [-1.6768, 2.904303, 8.674731], [-1.6768, 4.840505, 10.349461], [3.3536, 1.936202, 7.0], [3.3536, 0.0, 8.674731], [3.3536, 1.936202, 10.349461], [1.6768, 4.840505, 7.0], [1.6768, 2.904303, 8.674731], [1.6768, 4.840505, 10.349461]]}, "relaxed": {"symbols": ["Se", "Mo", "Se", "Se", "Mo", "Se", "Se", "Mo", "Se", "Se", "W", "Se"], "cell": [[6.615529, 0.0, 0.0], [-3.307764, 5.729216, 0.0], [0.0, 0.0, 17.323961]], "positions": [[0.001049, 1.910344, 7.00189], [-3.303195, 5.726578, 8.661981], [0.001049, 1.910344, 10.322072], [-1.653882, 4.774347, 7.0], [-1.653882, 2.869885, 8.661981], [-1.653882, 4.774347, 10.323961], [3.306716, 1.910344, 7.00189], [-0.00457, 5.726578, 8.661981], [3.306716, 1.910344, 10.322072], [1.653882, 4.773136, 7.00189], [1.653882, 2.864608, 8.661981], [1.653882, 4.773136, 10.322072]]}}, "second": {"name": "MoS2", "formula": "MoS2", "structure_type": "trigonal prisms, like MoS₂", "edges_against_the_facing_vacuum_eV": {"r2SCAN": {"valence": -6.111, "conduction": -4.344}, "HSE06": {"valence": -6.361, "conduction": -4.207}, "HSE06_with_spin_orbit_shift": {"valence": -6.286, "conduction": -4.212}}, "edges_in_this_cell's_zone": ["K", "K"], "gap_eV": 2.074, "least_direct_gap_eV": 2.074, "vacuum_rise_from_far_to_facing_side_eV": 0.0, "before_relaxing": {"symbols": ["S", "Mo", "S"], "cell": [[3.1571, 0.0, 0.0], [-1.57855, 2.734129, 0.0], [0.0, 0.0, 17.153204]], "positions": [[-0.0, 1.822753, 7.0], [0.0, 0.0, 8.576602], [-0.0, 1.822753, 10.153204]]}, "relaxed": {"symbols": ["S", "Mo", "S"], "cell": [[3.174149, 0.0, 0.0], [-1.587075, 2.748894, 0.0], [0.0, 0.0, 17.111484]], "positions": [[-0.0, 1.832596, 7.0], [-0.0, 0.0, 8.555742], [-0.0, 1.832596, 10.111484]]}}, "alignment": "type II, with electrons in MoS₂ and holes in Mo₀.₇₅W₀.₂₅Se₂, 1.37 eV apart", "barriers_from_first_into_second_eV": {"electron": -0.408, "hole": 0.705}, "stack": {"principal_strains": [[-0.0006, -0.0006], [0.0006, 0.0006]], "spacing_A": 3.481, "rigid_binding_meV_per_A2": 17.52, "rise_of_second_sheet_by_the_dipole_eV": 0.024, "before_relaxing": {"symbols": ["Se", "Mo", "Se", "Se", "Mo", "Se", "Se", "Mo", "Se", "Se", "W", "Se", "Se", "Mo", "Se", "Se", "Mo", "Se", "Se", "Mo", "Se", "Se", "W", "Se", "Se", "Mo", "Se", "Se", "Mo", "Se", "Se", "Mo", "Se", "Se", "W", "Se", "S", "Mo", "S", "S", "Mo", "S", "S", "Mo", "S", "S", "Mo", "S", "S", "Mo", "S", "S", "Mo", "S", "S", "Mo", "S", "S", "Mo", "S", "S", "Mo", "S", "S", "Mo", "S", "S", "Mo", "S", "S", "Mo", "S", "S", "Mo", "S"], "cell": [[11.451496, 0.0, 0.0], [-5.725748, 9.917288, 0.0], [0.0, 0.0, 23.774445]], "positions": [[1.909188, 6.610477, 7.00189], [5.723112, 9.912722, 8.661981], [1.909188, 6.610477, 10.322072], [4.771457, 8.264407, 7.0], [2.868148, 8.264407, 8.661981], [4.771457, 8.264407, 10.323961], [1.909188, 3.306811, 7.00189], [5.723112, 6.616093, 8.661981], [1.909188, 3.306811, 10.322072], [4.770247, 4.958645, 7.00189], [2.862874, 4.958644, 8.661981], [4.770247, 4.958645, 10.322072], [-3.81656, 9.91624, 7.00189], [5.723112, 3.301196, 8.661981], [-3.81656, 9.91624, 10.322072], [4.771457, 1.652881, 7.0], [2.868148, 1.652881, 8.661981], [4.771457, 1.652881, 10.323961], [-3.81656, 6.612573, 7.00189], [5.723112, 0.004568, 8.661981], [-3.81656, 6.612573, 10.322072], [-0.955501, 8.264407, 7.00189], [-2.862874, 8.264407, 8.661981], [-0.955501, 8.264407, 10.322072], [7.634936, 3.304714, 7.00189], [-0.002636, 6.606959, 8.661981], [7.634936, 3.304714, 10.322072], [-0.954291, 4.958644, 7.0], [-2.8576, 4.958644, 8.661981], [-0.954291, 4.958644, 10.323961], [7.634936, 0.001048, 7.00189], [-0.002636, 3.31033, 8.661981], [7.634936, 0.001048, 10.322072], [10.495995, 1.652882, 7.00189], [8.588622, 1.652882, 8.661981], [10.495995, 1.652882, 10.322072], [8.237959, 1.187158, 16.774445], [9.559286, 2.458605, 15.218703], [8.237959, 1.187158, 13.662961], [6.035748, 3.475763, 16.774445], [7.357075, 4.74721, 15.218703], [6.035748, 3.475763, 13.662961], [5.154864, 0.42429, 16.774445], [6.47619, 1.695737, 15.218703], [5.154864, 0.42429, 13.662961], [3.833537, 5.764368, 16.774445], [5.154864, 7.035815, 15.218703], [3.833537, 5.764368, 13.662961], [2.952653, 2.712895, 16.774445], [4.27398, 3.984341, 15.218703], [2.952653, 2.712895, 13.662961], [-3.65398, 9.578709, 16.774445], [3.393095, 0.932868, 15.218703], [-3.65398, 9.578709, 13.662961], [1.631326, 8.052973, 16.774445], [2.952653, 9.32442, 15.218703], [1.631326, 8.052973, 13.662961], [0.750442, 5.001499, 16.774445], [2.071769, 6.272946, 15.218703], [0.750442, 5.001499, 13.662961], [-0.130442, 1.950026, 16.774445], [1.190884, 3.221473, 15.218703], [-0.130442, 1.950026, 13.662961], [4.714422, 8.815841, 16.774445], [0.31, 0.17, 15.218703], [4.714422, 8.815841, 13.662961], [-1.451769, 7.290104, 16.774445], [-0.130442, 8.561551, 15.218703], [-1.451769, 7.290104, 13.662961], [9.118843, 4.238631, 16.774445], [-1.011326, 5.510078, 15.218703], [9.118843, 4.238631, 13.662961], [6.916632, 6.527236, 16.774445], [-3.213537, 7.798683, 15.218703], [6.916632, 6.527236, 13.662961]]}, "relaxed": {"symbols": ["Se", "Mo", "Se", "Se", "Mo", "Se", "Se", "Mo", "Se", "Se", "W", "Se", "Se", "Mo", "Se", "Se", "Mo", "Se", "Se", "Mo", "Se", "Se", "W", "Se", "Se", "Mo", "Se", "Se", "Mo", "Se", "Se", "Mo", "Se", "Se", "W", "Se", "S", "Mo", "S", "S", "Mo", "S", "S", "Mo", "S", "S", "Mo", "S", "S", "Mo", "S", "S", "Mo", "S", "S", "Mo", "S", "S", "Mo", "S", "S", "Mo", "S", "S", "Mo", "S", "S", "Mo", "S", "S", "Mo", "S", "S", "Mo", "S"], "cell": [[11.451496, 0.0, 0.0], [-5.725748, 9.917288, 0.0], [0.0, 0.0, 23.918828]], "positions": [[1.909127, 6.610549, 7.002493], [5.722363, 9.912435, 8.661932], [1.909688, 6.609156, 10.32682], [4.77149, 8.264376, 7.0], [2.867771, 8.263759, 8.663087], [4.771736, 8.261051, 10.322802], [1.909099, 3.30679, 7.002407], [5.723605, 6.615434, 8.66237], [1.906872, 3.307653, 10.325547], [4.770365, 4.958773, 7.002401], [2.862972, 4.958584, 8.664129], [4.772274, 4.956543, 10.325579], [-3.816673, 9.916349, 7.001971], [5.723392, 3.301072, 8.662929], [-3.817528, 9.918774, 10.319671], [4.771363, 1.652916, 7.000343], [2.8683, 1.654011, 8.662618], [4.771358, 1.65526, 10.327942], [-3.816519, 6.612561, 7.002133], [5.722955, 0.005299, 8.663042], [-3.813233, 6.612454, 10.322174], [-0.955447, 8.264365, 7.002343], [-2.862124, 8.264812, 8.662763], [-0.953723, 8.267444, 10.324851], [7.634981, 3.304831, 7.002472], [-0.002484, 6.606859, 8.663962], [7.635112, 3.3041, 10.326872], [-0.954185, 4.958646, 7.000388], [-2.856679, 4.958204, 8.663028], [-0.954368, 4.959307, 10.328756], [7.634865, 0.000818, 7.002424], [-0.003223, 3.310766, 8.663413], [7.633879, 0.00012, 10.325993], [10.496182, 1.652797, 7.002247], [8.587809, 1.652546, 8.663252], [10.492498, 1.651952, 10.323361], [8.237814, 1.187915, 16.917311], [9.55969, 2.458982, 15.361557], [8.239097, 1.189368, 13.803956], [6.036249, 3.475837, 16.917684], [7.356597, 4.746834, 15.361504], [6.035196, 3.475642, 13.803712], [5.15496, 0.424113, 16.917294], [6.476335, 1.695783, 15.360876], [5.155763, 0.421513, 13.805552], [3.833357, 5.764132, 16.917173], [5.153974, 7.036111, 15.36301], [3.830887, 5.765948, 13.805428], [2.952756, 2.713193, 16.91725], [4.274273, 3.984551, 15.361436], [2.954618, 2.712146, 13.806129], [-3.654416, 9.578436, 16.918828], [3.393767, 0.93244, 15.362624], [-3.653629, 9.576146, 13.812171], [1.631136, 8.052254, 16.917998], [2.952084, 9.325225, 15.362418], [1.630836, 8.053268, 13.804471], [0.750754, 5.002028, 16.917739], [2.071343, 6.273317, 15.361815], [0.750543, 5.002102, 13.803516], [-0.13, 1.949568, 16.91773], [1.19175, 3.222, 15.362281], [-0.12687, 1.951509, 13.807708], [4.715498, 8.816153, 16.91815], [0.310235, 0.170449, 15.363617], [4.713751, 8.818566, 13.810959], [-1.45157, 7.290246, 16.917453], [-0.130462, 8.560941, 15.36184], [-1.452584, 7.287443, 13.80607], [-2.333489, 4.238346, 16.917311], [-1.011296, 5.509498, 15.361907], [-2.332796, 4.239129, 13.804119], [6.916584, 6.527117, 16.91797], [-3.213783, 7.797638, 15.36334], [6.912626, 6.526646, 13.809177]]}}, "run_times": ["r²SCAN+rVV10 relaxation of a free sheet in VASP, on 5×5 k-points (12 atoms): 1,054 s on 16 vCPUs (AMD EPYC).", "r²SCAN and HSE06 bands of a free sheet in VASP, on 6×6 k-points (12 atoms): 244 s on 60 vCPUs (AMD EPYC).", "r²SCAN bands of a free sheet with spin–orbit coupling in VASP, on 6×6 k-points (12 atoms): 216 s on 60 vCPUs (AMD EPYC).", "r²SCAN+rVV10 relaxation of a free sheet in VASP, on 10×10 k-points (3 atoms): 214 s on 16 vCPUs (AMD EPYC).", "r²SCAN and HSE06 bands of a free sheet in VASP, on 18×18 k-points (3 atoms): 207 s on 16 vCPUs (AMD EPYC).", "r²SCAN bands of a free sheet with spin–orbit coupling in VASP, on 36×36 k-points (3 atoms): 238 s on 16 vCPUs (AMD EPYC).", "r²SCAN+rVV10 search for the stack's spacing in VASP, on 2×2 k-points (75 atoms): 4,210 s on 60 vCPUs (AMD EPYC).", "r²SCAN+rVV10 relaxation of the stack in VASP, on 2×2 k-points (75 atoms): 1,294 s on 60 vCPUs (AMD EPYC).", "r²SCAN+rVV10 energy and dipole of the stack in VASP, on 2×2 k-points (75 atoms): 509 s on 60 vCPUs (AMD EPYC).", "r²SCAN+rVV10 energy and dipole of the stack's lower sheet in VASP, on 2×2 k-points (36 atoms): 469 s on 60 vCPUs (AMD EPYC).", "r²SCAN+rVV10 energy and dipole of the stack's upper sheet in VASP, on 2×2 k-points (39 atoms): 531 s on 60 vCPUs (AMD EPYC)."]}